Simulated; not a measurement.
{"formula": "Sn4(C2O4)(PO4)2", "space_group": "P2_1/c", "property": "Bader charges", "method": {"name": "r²SCAN, with Bader's analysis of the density", "program": "our DFT code", "known_error": "In our tests on over 100 crystals, our DFT code's and VASP's mean charges of an element differed by 0.01 e in the median, and by about 0.3 e at most, in perchlorates, where our DFT code's match a calculation with all the electrons."}, "notes": ["Sites are numbered by element in the order of the structure's list, and are given only where an element's atoms differ by 0.05 e or more.", "A Bader charge is not an oxidation state: in a salt it's usually smaller, and in an alloy it also counts how the atoms share the space.", "Our own script averages the atoms' charges, and gives any maximum of the density on a bond between two like atoms of a non-metal or metalloid to those atoms.", "The values leave out spin–orbit coupling.", "The remaining notes are on the crystal's structure and ground state.", "The gap in r²SCAN is typically 20 to 30% too narrow, by our tests."], "values": {"mean_charges_e": {"Sn": 1.5, "C": 1.75, "P": 3.87, "O": -1.44}, "charges_of_unlike_sites_e": {"O1": -1.51, "O2": -1.52, "O3": -1.27, "O4": -1.54, "O5": -1.53, "O6": -1.26}, "mean_basin_volumes_Å3": {"Sn": 24.3, "C": 5.3, "P": 2.8, "O": 16.1}}, "structure": {"cell": {"a": 4.753, "b": 5.899, "c": 22.227, "beta": 96.16}, "sites": [["Sn", "4e", 0.2309, 0.128, 0.0682], ["Sn", "4e", 0.2512, 0.6589, 0.183], ["C", "4e", 0.4382, 0.5858, 0.0213], ["P", "4e", 0.2242, 0.7322, 0.8268], ["O", "4e", 0.0904, 0.1841, 0.6627], ["O", "4e", 0.2415, 0.5928, 0.2764], ["O", "4e", 0.2663, 0.5121, 0.0558], ["O", "4e", 0.348, 0.5018, 0.8109], ["O", "4e", 0.3648, 0.6692, 0.3867], ["O", "4e", 0.4828, 0.2132, 0.982]], "relaxed_in": "r²SCAN", "starting_structure": "a calculated one from the Materials Project"}, "ground_state": {"method": "r²SCAN", "program": "our DFT code", "energy_above_hull_meV_per_atom": 112, "magnetic_order": "none"}, "run_times": {"this_property": ["Our DFT code, r²SCAN single point with Bader charges (40 atoms, 70 k-points): 30 s on 16 vCPUs (AMD EPYC)."]}}